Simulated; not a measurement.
{"formula": "Sr7Ir4O15", "space_group": "P2_1", "property": "Mössbauer parameters", "of": {"nucleus": "193Ir"}, "method": {"name": "r²SCAN", "program": "dft", "known_error": "These runs use's own PAW data, which differ from the ground state's."}, "notes": ["Spin–orbit coupling is left out, which can move the gradients at and beside Ir. In our tests it moved some heavy elements' by next to nothing, and Bi's in Bi₂Se₃ by over half."], "caution": "The crystal's structure or ground state is in some doubt; see the notes after the results.", "values": {"sites": {"Ir1": {"isomer_shift_mm_per_s": -0.82, "quadrupole_splitting_mm_per_s": 5.52, "Vzz_1e21_V_per_m2": 35.1, "asymmetry": 0.34, "Vzz_axis": "at 49° to its shortest bond (to O)"}, "Ir2": {"isomer_shift_mm_per_s": -0.83, "quadrupole_splitting_mm_per_s": 5.68, "Vzz_1e21_V_per_m2": 35.9, "asymmetry": 0.4, "Vzz_axis": "at 58° to its shortest bond (to O)"}, "Ir3": {"isomer_shift_mm_per_s": -0.82, "quadrupole_splitting_mm_per_s": 5.75, "Vzz_1e21_V_per_m2": 37.0, "asymmetry": 0.2, "Vzz_axis": "at 51° to its shortest bond (to O)"}, "Ir4": {"isomer_shift_mm_per_s": -0.73, "quadrupole_splitting_mm_per_s": 5.83, "Vzz_1e21_V_per_m2": 37.1, "asymmetry": 0.34, "Vzz_axis": "at 55° to its shortest bond (to O)"}}, "mean_isomer_shift_mm_per_s": -0.8}, "structure": {"cell": {"a": 6.927, "b": 9.835, "c": 10.62, "beta": 91.98}, "sites": [["Sr", "2a", 0.0011, 0, 0.2476], ["Sr", "2a", 0.147, 0.649, 0.05], ["Sr", "2a", 0.1469, 0.8576, 0.5569], ["Sr", "2a", 0.3329, 0.9951, 0.9373], ["Sr", "2a", 0.3403, 0.5148, 0.4443], ["Sr", "2a", 0.4908, 0.816, 0.2811], ["Sr", "2a", 0.4935, 0.695, 0.7826], ["Ir", "2a", 0.0867, 0.3374, 0.1697], ["Ir", "2a", 0.089, 0.1662, 0.674], ["Ir", "2a", 0.2664, 0.181, 0.477], ["Ir", "2a", 0.2749, 0.3311, 0.9777], ["O", "2a", 0.0118, 0.8927, 0.0116], ["O", "2a", 0.0145, 0.6059, 0.5043], ["O", "2a", 0.0447, 0.0039, 0.7771], ["O", "2a", 0.1513, 0.7441, 0.7849], ["O", "2a", 0.1567, 0.7482, 0.2802], ["O", "2a", 0.1758, 0.343, 0.5911], ["O", "2a", 0.1984, 0.3113, 0.3404], ["O", "2a", 0.1923, 0.1627, 0.0909], ["O", "2a", 0.2321, 0.2114, 0.8336], ["O", "2a", 0.3462, 0.0286, 0.3678], ["O", "2a", 0.3417, 0.4402, 0.1381], ["O", "2a", 0.3465, 0.072, 0.6335], ["O", "2a", 0.347, 0.4849, 0.8697], ["O", "2a", 0.4539, 0.7649, 0.029], ["O", "2a", 0.4657, 0.7546, 0.5337]], "relaxed_in": "r²SCAN", "starting_structure": "a guess, made by putting other elements into another crystal's structure, and relaxing or resizing it with learned potentials"}, "ground_state": {"method": "r²SCAN", "program": "dft", "energy_above_hull_meV_per_atom": 0, "magnetic_order": "none"}, "notes_on_the_results": {"notes": ["The parameters are for atoms at rest. Velocities are for the γ ray of 73 keV. The splitting has the sign of eQVzz, for the ground level's tabulated quadrupole moment Q of +751 mb (Stone, IAEA, INDC(NDS)-0833, 2021). A site's number counts its element's sites in the structure's order.", "By Löwdin's projections in the DFT code, Ir2's d orbitals hold 7.05 electrons, and dxy + dx²−y² − (dxz + dyz)/2 − dz² is +0.49, with z along the axis of Vzz; Ir3's d orbitals hold 7.08 electrons, and dxy + dx²−y² − (dxz + dyz)/2 − dz² is +0.49, with z along the axis of Vzz; Ir4's d orbitals hold 7.07 electrons, and dxy + dx²−y² − (dxz + dyz)/2 − dz² is +0.52, with z along the axis of Vzz. These counts move charge from anions to cations, so they compare only between sites with like neighbours, and to about 0.03 electron. A positive imbalance makes Vzz more positive, but uneven p orbitals, which aren't counted, often outweigh it.", "The isomer shift is against Ir metal, from the density at the nucleus by a straight line that is fitted to the measured shifts of 7 sites. So few sites make the known error itself unsure, and five of them are complex ions, which we calculated in salts of our own choice.", "The remaining notes are on the crystal's structure and ground state.", "The ground state's band edges weren't searched for again with spin–orbit coupling, so its gap with that may be too wide.", "In r²SCAN, a gap as narrow as this crystal's is often half the real one, or less."]}, "run_times": {"this_property": ["r²SCAN single point with electric field gradients (52 atoms, 54 k-points): 4.1 min on 4 vCPUs (Intel Xeon).", "r²SCAN single point (52 atoms, 54 k-points): 69 s on 16 vCPUs (AMD EPYC).", "Together these used 35 vCPU-minutes."]}}